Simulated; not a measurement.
{"formula": "La2Zr2O7", "space_group": "Fd-3m", "property": "the elastic constants, and the bulk, shear and Young's moduli", "method": {"name": "small strains, starting from the crystal as relaxed in revPBE", "program": "our DFT code", "run_in": "revPBE", "as_run": ["Our DFT code strained the relaxed crystal, in revPBE."], "in_general": "The cell is strained slightly along each independent direction, its atoms are relaxed, and the elastic constants are read from the stresses, in the ground state's own method and magnetic order. The moduli are Hill's means for a dense polycrystal at 0 K. They say how a perfect crystal gives at first, and nothing of when it yields or breaks. Our DFT code, VASP or ABINIT gives the forces and stresses, and our own scripts fit the constants to them. Outside our DFT code they also relax the atoms, and they correct VASP's stress for its cutoff."}, "notes": ["Our DFT code strained the relaxed crystal, in revPBE."], "values": {"bulk_modulus_in_GPa": 149, "shear_modulus_in_GPa": 80, "Young's_modulus_in_GPa": 203}, "structure": {"origin_choice": 2, "cell": {"a": 10.918}, "sites": [["La", "16c", 0, 0, 0], ["Zr", "16d", 0.5, 0.5, 0.5], ["O", "8a", 0.125, 0.125, 0.125], ["O", "48f", 0.4188, 0.125, 0.125]], "relaxed_in": "revPBE", "starting_structure": "a measured one from the Crystallography Open Database"}, "notes_on_the_results": {"notes": ["Elastic constants in GPa (atoms relaxed under strains of about 1%): C₁₁ = 254, C₁₂ = 96.4, C₄₄ = 80.6.", "A polycrystal, by Hill's mean: bulk modulus 149 GPa, shear modulus 79.9 GPa, Young's modulus 203 GPa, Poisson's ratio 0.27."]}, "run_times": {"this_calculation": ["Our DFT code, revPBE relaxation in a fixed cell for the elastic constants, 2 runs (22 atoms, 4×4×4 k-mesh, 3 steps): 9 to 17 s each on 16 vCPUs (AMD EPYC)."]}}